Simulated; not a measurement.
{"formula": "KEu(NH2)4", "space_group": "C2/c", "property": "magnetic ground state among collinear orders", "method": {"name": "r²SCAN", "program": "dft", "known_error": "On compounds whose moments are Eu's in our tests, it told rightly whether a magnet has a net moment or is an antiferromagnet in 40 of 65, gave a net moment to 25 of the 51 antiferromagnets, and gave moments to all 6 that have no magnetic order. Its competing phases and elements may have used any of our builds. Put on one zero, their energies agreed within 0.13 meV per atom in nine of ten, but about one magnetic run in fifty ended in another state."}, "notes": ["The moments are spins alone, and a site's is that within a sphere whose radius is about 0.4 of its atom's shortest bond.", "r²SCAN puts Eu's filled 4f levels too high, which narrows the gap of a compound of divalent Eu or closes it, and its volume can be 5% too small. It also binds trivalent Eu too weakly, by about 0.6 eV for each Eu atom beyond its usual error, in our test against measurement.", "Beside the open 4f shell of trivalent Ce, Eu or Yb, the gap in r²SCAN usually opens at the 4f levels, and was 4 to 8 times too narrow in our tests on five oxides."], "caution": "Some of these results are doubtful; see the notes after them.", "values": {"magnetic_order": "ferromagnetic", "kind_of_order_is_decided_in_this_method": false, "net_moment_μB_per_formula_unit": 6.0, "magnetisation_T": 0.44, "site_moments_μB": {"Eu": 6.1}, "list_of_orders": [{"order": "spins opposed in none of the Eu–Eu pairs at 3.78 Å, all at 6.68 Å and half at 6.95 Å", "energy_meV_per_magnetic_atom": -0.1}, {"order": "parallel spins", "energy_meV_per_magnetic_atom": 0}, {"order": "spins opposed in none of the Eu–Eu pairs at 3.78 Å, none at 6.68 Å and all at 6.95 Å", "energy_meV_per_magnetic_atom": 0.1}, {"order": "spins opposed in half of the Eu–Eu pairs at 3.78 Å, 1/4 at 6.68 Å and all at 6.95 Å", "energy_meV_per_magnetic_atom": 5.2}, {"order": "spins opposed in all of the Eu–Eu pairs at 3.78 Å, half at 6.68 Å and half at 6.95 Å", "energy_meV_per_magnetic_atom": 9.9}]}, "structure": {"cell": {"a": 7.391, "b": 16.499, "c": 6.216, "beta": 121.99}, "sites": [["K", "4e", 0, 0.1938, 0.25], ["Eu", "4e", 0, 0.4347, 0.25], ["N", "8f", 0.2243, 0.4551, 0.7164], ["N", "8f", 0.2191, 0.3324, 0.2186], ["H", "8f", 0.126, 0.021, 0.1989], ["H", "8f", 0.1354, 0.1495, 0.7453], ["H", "8f", 0.15, 0.3083, 0.0405], ["H", "8f", 0.2282, 0.4187, 0.8519]], "relaxed_in": "r²SCAN", "starting_structure": "a guess, made by putting other elements into another crystal's structure, and relaxing or resizing it with learned potentials"}, "ground_state": {"method": "r²SCAN", "program": "dft", "energy_above_hull_meV_per_atom": 5}, "notes_on_the_results": {"notes": ["By their coarse meshes of k-points, the list's energies can be several meV off.", "Its Eu has a moment of about 6 μB, which marks it as trivalent, or nearly so. The real trivalent ion has no moment in its ground state, since its orbital moment, which is left out here, cancels its spin. r²SCAN also puts its one empty majority-spin 4f level at or just above the Fermi level, which closes any real gap or makes it far too narrow.", "The magnetic order is undecided, since the lowest states are too close to rank with confidence. One of them has opposed spins and no net moment, and the values are for another.", "No state is clearly lower than this one, of those found from ten collinear starts. The list's distances and energies, per Eu, are from rougher runs with fewer k-points, on the structure relaxed from parallel spins. With the full k-points, and relaxed only where that promised a gain, the best other state lies 0.1 meV per Eu lower. That is so slight that parallel spins are shown by convention. The gap depends on the order: in r²SCAN and on the same k-points, another state, with opposed spins and no net moment, has a gap that is 0.07 eV wider. The list leaves out further states, from +5.3 up."]}}